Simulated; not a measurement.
{"formula": "AsP2O7", "space_group": "P1", "property": "refractive index and optical absorption", "method": {"name": "r²SCAN by independent particles, moved to HSE06's gap, without excitons, local fields, phonons or spin–orbit coupling", "program": "dft", "known_error": "In our tests on 54 crystals with direct gaps over 1.2 eV, it missed the refractive index measured below the gap by 3% on average, while Abbe numbers were about a quarter too high, and absorption near the edge was often only half the measured."}, "notes": ["Coordinates of k are in the reciprocal axes of the conventional cell.", "The remaining notes are on the crystal's structure and ground state.", "The gap in r²SCAN is typically 20 to 30% too narrow, by our tests."], "structure": {"cell": {"a": 4.667, "b": 6.899, "c": 8.145, "alpha": 88.26, "beta": 89.16, "gamma": 72.87}, "sites": [["As", "1a", 0, 0, 0], ["As", "1a", 0.4807, 0.5653, 0.5154], ["P", "1a", 0.0272, 0.3782, 0.7637], ["P", "1a", 0.4215, 0.1995, 0.1957], ["P", "1a", 0.6228, 0.7565, 0.8367], ["P", "1a", 0.8432, 0.8276, 0.3274], ["O", "1a", 0.07, 0.1634, 0.8404], ["O", "1a", 0.0776, 0.8184, 0.4505], ["O", "1a", 0.1449, 0.1231, 0.1585], ["O", "1a", 0.3116, 0.4317, 0.7615], ["O", "1a", 0.331, 0.4066, 0.2543], ["O", "1a", 0.3778, 0.8229, 0.9667], ["O", "1a", 0.5118, 0.7703, 0.6611], ["O", "1a", 0.6045, 0.0475, 0.3353], ["O", "1a", 0.6259, 0.1647, 0.039], ["O", "1a", 0.6716, 0.6709, 0.3477], ["O", "1a", 0.7931, 0.5304, 0.8862], ["O", "1a", 0.8488, 0.8806, 0.8382], ["O", "1a", 0.8751, 0.3953, 0.5975], ["O", "1a", 0.9499, 0.8081, 0.1441]], "relaxed_in": "r²SCAN", "starting_structure": "a guess, made by putting other elements into another crystal's structure, and relaxing or resizing it with learned potentials"}, "values": {"refractive_index_at_long_wavelengths": 1.72, "electronic_permittivity": 2.95, "refractive_index_at_589_nm": 1.74, "refractive_index_at_589_nm_by_polarisation": {"at 53° from b": 1.73, "at 37° from b": 1.74, "at 26° from c": 1.76}, "birefringence_at_long_wavelengths": 0.033, "birefringence_at_589_nm": 0.036, "abbe_number": 39, "onset_of_direct_absorption_at_1_per_μm_eV": 4.21, "onset_above_band_gap_eV": 0.01, "onset_of_direct_absorption_at_10_per_μm_eV": 4.36, "direct_absorption_at_589_nm_per_μm": 0, "efficiency_of_an_ideal_solar_cell_0.5_μm_thick_by_direct_absorption_percent": 0.0}, "ground_state": {"method": "r²SCAN", "program": "dft", "energy_above_hull_meV_per_atom": 3, "magnetic_order": "none"}, "notes_on_the_results": {"notes": ["Every transition is moved up by 1.03 eV, which makes the least direct gap 4.20 eV, as in HSE06. That is also its band gap.", "The transition across r²SCAN's least direct gap, at the zone-boundary point k = (0, 0, 0.5), is weak: its Kane energy 2|p|²/m is 0.64 eV, as a mean over polarisations. The first transition at that point whose mean Kane energy is 1 eV or more lies 2.29 eV higher.", "Some polarisation reaches 1 per μm at 4.20 eV, and at 4.32 eV all of them do, a spread of 0.12 eV. The first polarisation lies nearly perpendicular to the ab plane and the last at 31° from a, 87° apart.", "Up to 11 eV, the mean ε₂, smoothed, has 5 peaks, of which the lowest in energy and the most prominent are 0.83 at 4.4 eV, 0.80 at 5.4 eV, 1.8 at 6.6 eV and 3.0 at 7.4 eV.", "The onsets share the error of HSE06's gap. In our tests on crystals other than halides to which it gave 4 to 6 eV, HSE06 missed 14 measured band gaps by 0.4 eV on average, nearly always too narrow, and 28 edges of absorption by as much, either way."]}, "run_times": {"this_property": ["HSE06 single point with band energies (20 atoms, 24 k-points, bands at 7 k-points): 26 s on 16 vCPUs (AMD EPYC).", "r²SCAN single point with independent-particle optics, 2 runs (20 atoms, 72 k-points): 18 s (1 k-point for the optics, 31 empty bands) and 2.7 min (56 empty bands) on 16 vCPUs (AMD EPYC).", "Together these used 55 vCPU-minutes."]}}